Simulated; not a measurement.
{"formula": "Ba5Sr2Au4", "space_group": "C2/m", "property": "plasma frequency and Fermi velocity", "method": {"name": "r²SCAN", "program": "The DFT code and BoltzTraP2 26.3.1", "known_error": "In our tests on 28 metals, its plasma frequencies missed the measured ones by 13% in the median and were mostly too high, most of all in the magnets Fe and FeSn, at 1.7 and 2.6 times the measured."}, "notes": ["BoltzTraP2 interpolated the bands from 1009 irreducible k-points. The sums over the Fermi surface are at 300 K, without spin–orbit coupling. The plasma frequency is Drude's, unscreened. All electrons are taken to have one mean free path λ, which isn't calculated. Correlations that make electrons heavier are left out.", "These are the figures of the magnetic order that is given, and can change much with that order."], "caution": "The crystal's structure or ground state is in some doubt; see the notes after the results.", "values": {"plasma_frequency_eV": 1.99, "rms_fermi_velocity_1e5_m_per_s": 2.91, "resistivity_times_mean_free_path_1e-16_ohm_m2": 39.4, "lowest_plasma_frequency_eV": 1.84, "highest_plasma_frequency_eV": 2.07, "resistivity_times_mean_free_path_along_best_axis_1e-16_ohm_m2": 35.7, "resistivity_times_mean_free_path_along_worst_axis_1e-16_ohm_m2": 45.4, "spin_polarisation_of_current_percent": 5}, "structure": {"cell": {"a": 19.601, "b": 4.675, "c": 11.624, "beta": 124.88}, "sites": [["Ba", "2a", 0, 0, 0], ["Ba", "4i", 0.2516, 0, 0.1627], ["Ba", "4i", 0.3527, 0, 0.627], ["Sr", "4i", 0.0418, 0, 0.6931], ["Au", "4i", 0.1577, 0, 0.5792], ["Au", "4i", 0.4045, 0, 0.0829]], "relaxed_in": "r²SCAN", "starting_structure": "a calculated one from the Alexandria database"}, "ground_state": {"method": "r²SCAN", "program": "dft", "energy_above_hull_meV_per_atom": 28, "magnetic_order": "ferromagnetic", "kind_of_order_is_decided_in_this_method": false}, "notes_on_the_results": {"notes": ["The plasma frequency is 2.07 eV at 17° from c, 2.04 along b and 1.84 at 17° from the normal to the bc plane, with a root mean square of 1.99.", "The resistivity times λ is 35.7 × 10⁻¹⁶ Ω m² at 7° from c, 38.4 along b and 45.4 at 7° from the normal to the bc plane, with a harmonic mean of 39.4.", "The mean plasma frequency is 1.44 eV for the majority spin and 1.37 eV for the minority spin, which add in squares. In these sums the two spins have 0.38 and 0.33 states per eV and atom, with root-mean-square velocities of 2.87 and 2.95 × 10⁵ m/s. With one relaxation time, the current's spin polarisation is 5%, in favour of the majority spin.", "The remaining notes are on the crystal's structure and ground state.", "The magnetic order is undecided, since no order with opposed spins was tried. DFT often gives a metal weak moments that the real one lacks, so this one's may not be real."]}, "run_times": {"this_property": ["r²SCAN single point with band energies, 8 runs (11 atoms, 225 k-points, spin-polarised): from 47 s (bands at 50 k-points) to 2.5 min (bands at 320 k-points) on 16 vCPUs (AMD EPYC), summing to 14 min.", "BoltzTraP2, band interpolation and Boltzmann transport, 4 runs (11 atoms): from 3 s (13 bands, 50 irreducible k-points) to 5 s (14 bands, 1,009 irreducible k-points) on 4 vCPUs (AMD EPYC), summing to 15 s.", "Together these used 3.7 vCPU-hours."]}}